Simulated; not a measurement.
{"formula": "YMgTe2", "space_group": "Amm2", "property": "relaxed structure and formation energy", "method": {"name": "r²SCAN+rVV10", "program": "dft"}, "notes": ["A learned potential took the relaxation's first steps, and DFT finished it. No distortion of lower symmetry was looked for, except any that an order of spins or orbitals brings, so the crystal may be unstable against one.", "The values with spin–orbit coupling rest on a further run, with no atom moved and the spins started along c. All the others leave it out.", "The hull is built from a list of measured and predicted phases of these elements, in the same method. Most of those were relaxed by a learned potential and then loosely by DFT, which in a few left the potential's cell as it was.", "In our tests the cohesive energies of 22 transition metals missed by 0.4 eV per atom on average, and a compound carries its elements' errors in proportion.", "A label such as Te1 counts that element's sites, in the structure's order.", "The formation energy is relative to hcp Y (ferromagnetic in r²SCAN+rVV10, unlike the real metal; the moments lower that metal by about 40 meV per Y atom), hcp Mg and trigonal Te.", "Our list of phases has no other structure of this formula, so none was compared."], "caution": "Some of these results are doubtful; see the notes after them.", "structure": {"cell": {"a": 4.199, "b": 4.085, "c": 13.325}, "sites": [["Y", "2a", 0, 0, 0], ["Mg", "2b", 0.5, 0, 0.2087], ["Te", "2a", 0, 0, 0.6789], ["Te", "2b", 0.5, 0, 0.4191]], "relaxed_in": "r²SCAN+rVV10", "before_relaxation": {"source": "a calculated one from the Alexandria database", "space_group": "Amm2", "cell": {"a": 4.314, "b": 4.102, "c": 13.036}, "sites": [["Y", "2a", 0, 0, 0], ["Mg", "2b", 0.5, 0, 0.2074], ["Te", "2a", 0, 0, 0.6837], ["Te", "2b", 0.5, 0, 0.4256]]}}, "values": {"formation_energy_eV_per_atom": -1.26, "energy_above_hull_meV_per_atom": 66, "cohesive_energy_eV_per_atom": 4.05, "band_gap_eV": 0.0, "states_at_fermi_level_per_eV_per_atom": 0.15, "unenhanced_sommerfeld_coefficient_mJ_per_K2_per_mol_of_atoms": 0.34, "density_g_per_cm3": 5.35, "volume_Å3_per_atom": 28.57, "magnetic_order": "antiferromagnetic", "kind_of_order_is_decided_in_this_method": true, "net_moment_μB_per_formula_unit": 0.0, "formation_energy_with_spin_orbit_eV_per_atom": -1.252, "band_gap_with_spin_orbit_eV": 0.0, "states_at_fermi_level_with_spin_orbit_per_eV_per_atom": 0.15, "dimensions_of_bonding": 3, "is_polar": true, "nearest_neighbours_Å": {"Mg–Te": 2.8, "Y–Te": 3.12}, "neighbours": {"Y": "6 Te (4 at 3.12 and 2 at 3.14 Å) and 2 Mg at 3.48 Å [YTe₆ trigonal prism]", "Mg": "5 Te (1 at 2.80 and 4 at 2.96 Å) and 2 Y at 3.48 Å [MgTe₅ square pyramid]", "Te1": "4 Mg at 2.96 Å and 2 Y at 3.14 Å", "Te2": "1 Mg at 2.80 Å and 4 Y at 3.12 Å"}, "lowest_mixture_of_other_formulas": [{"formula": "Y5Te6", "space_group": "C2/m", "share_of_atoms": 0.55, "formation_energy_eV_per_atom": -1.663, "structure_is_from": "Alexandria"}, {"formula": "MgTe", "space_group": "P6_3mc", "share_of_atoms": 0.4, "formation_energy_eV_per_atom": -1.029, "structure_is_from": "the Materials Project"}, {"formula": "Mg", "share_of_atoms": 0.05}], "energy_above_that_mixture_meV_per_atom": 66}, "notes_on_the_results": {"notes": ["The states at the Fermi level are averaged over about 0.1 eV. Its bands overlap so little that this average may be what gives it most of them, so they and the Sommerfeld coefficient are only rough.", "Through its 6 Te, Y shares faces with 2 Y, edges with 2 Y and 2 Mg, and corners with 4 Y (Y–Te–Y 140°) and 8 Mg. Through its 5 Te, Mg shares edges with 2 Y and 4 Mg, and corners with 8 Y and 4 Mg (Mg–Te–Mg 165°).", "Only some starts reach its moments, and DFT often gives such a metal moments that the real one lacks, so this one's may not be real.", "It has no gap, as the valence and conduction bands overlap, by at least 0.09 eV.", "With spin–orbit coupling it has no gap, as the valence and conduction bands overlap by at least 0.11 eV. Without it there is none, as they overlap by at least 0.09 eV. The two overlaps come from different k-points, so a change in them needn't all be the coupling's.", "Its bands, in r²SCAN+rVV10, touch or overlap only slightly, and that functional can close a real gap."], "on_the_method": {"known_error": "On compounds with a large volume per atom in our tests, it missed measured formation enthalpies by 0.06 eV per atom and volumes by 1.7% on average. Its competing phases and elements may have used any of our builds. Put on one zero, their energies agreed within 0.13 meV per atom in nine of ten, but about one magnetic run in fifty ended in another state."}}, "run_times": {"relaxation_and_ground_state": ["The learned potential PET-MAD, first guess at the structure, which DFT may not use (4 atoms): 16 s on 4 vCPUs (AMD EPYC).", "r²SCAN+rVV10 single point, 8 runs: from 7 s (4 atoms, 288 k-points, light settings) to 23 s (8 atoms, 144 k-points, spin-polarised, light settings) on 4 vCPUs (AMD EPYC), summing to 92 s.", "r²SCAN+rVV10 single point, 3 runs (8 atoms, spin-polarised): from 9 s (144 k-points, light settings) to 60 s (960 k-points) on 16 vCPUs (AMD EPYC), summing to 80 s.", "r²SCAN+rVV10 relaxation (4 atoms, 336 k-points, 6 steps): 19 s on 4 vCPUs (AMD EPYC).", "r²SCAN+rVV10 relaxation, 3 runs (6 steps): from 23 s (4 atoms, 1,920 k-points) to 39 s (8 atoms, 180 k-points, spin-polarised) on 16 vCPUs (AMD EPYC), summing to 85 s.", "r²SCAN+rVV10 single point with band energies, 2 runs (8 atoms, 960 k-points, spin-polarised): 69 s (bands at 48 k-points) and 76 s (bands at 276 k-points) on 16 vCPUs (AMD EPYC).", "r²SCAN+rVV10 single point with density of states, 2 runs (8 atoms, 80 k-points, 640-point k-mesh for the density of states, spin-polarised): 33 to 34 s each on 16 vCPUs (AMD EPYC).", "r²SCAN+rVV10+SOC single point with density of states (8 atoms, 80 k-points, 640-point k-mesh for the density of states): 41 s on 16 vCPUs (AMD EPYC).", "r²SCAN+rVV10+SOC single point with band energies (8 atoms, 80 k-points, bands at 14 k-points): 20 s on 16 vCPUs (AMD EPYC).", "Together these used 2.1 vCPU-hours."]}}